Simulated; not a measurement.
{"formula": "RbV2SbO8", "space_group": "Pnma", "property": "spin–orbit splittings at the band edges", "method": {"name": "r²SCAN with spin–orbit coupling", "program": "dft", "known_error": "In our tests on 11 semiconductors with no atom heavier than tellurium, r²SCAN's split-off energies were typically 5% under the measured ones (in Carrier and Wei, arXiv:cond-mat/0403409), while its gaps are usually too narrow, and its spin splittings have had only one test against measurement (Sakano et al., arXiv:1205.3005)."}, "notes": ["The bands, and so the gap, were made self-consistent with spin–orbit coupling, with no atom moved.", "The crystal has an inversion, which with time reversal keeps every level twofold, so no band's spins are split.", "Coordinates of k are in the reciprocal axes of the conventional cell.", "The remaining notes are on the crystal's structure and ground state.", "In a chromate or an alkali metal's vanadate, the gap in r²SCAN can be too wide, as four were by 15 to 23% in our tests."], "values": {"r²SCAN_gap_without_the_coupling_eV": 3.42, "r²SCAN_gap_with_the_coupling_eV": 3.42, "valence_top_at": "zone-boundary point k = (0, 0, 0.5)", "conduction_bottom_at": "near k = (0, 0.46, 0)", "valence_spin_splitting_meV": 0, "valence_spin_splitting_coefficient_α_eV_Å": 0, "conduction_spin_splitting_meV": 0, "conduction_spin_splitting_coefficient_α_eV_Å": 0}, "structure": {"cell": {"a": 14.912, "b": 5.563, "c": 8.754}, "sites": [["Rb", "4c", 0.1118, 0.25, 0.0511], ["V", "4c", 0.2164, 0.25, 0.4823], ["V", "4c", 0.4784, 0.25, 0.7952], ["Sb", "4c", 0.3752, 0.25, 0.1734], ["O", "4c", 0.1315, 0.25, 0.3718], ["O", "4c", 0.3156, 0.25, 0.3744], ["O", "4c", 0.3945, 0.25, 0.6801], ["O", "4c", 0.4448, 0.25, 0.9827], ["O", "8d", 0.0437, 0.5022, 0.7561], ["O", "8d", 0.2105, 0.508, 0.5978]], "relaxed_in": "r²SCAN", "starting_structure": "a measured one from the Crystallography Open Database"}, "ground_state": {"method": "r²SCAN", "program": "dft", "energy_above_hull_meV_per_atom": 0, "magnetic_order": "none"}, "notes_on_the_results": {"notes": ["Without the coupling, neither edge is a threefold level that lies clear of the other bands, so no split-off energy is given."]}, "run_times": {"this_property": ["r²SCAN+SOC single point with band energies (48 atoms, 12 k-points, with a search for the band edges over many further k-points): 48 s on 16 vCPUs (AMD EPYC)."]}}